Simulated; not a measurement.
{"formula": "MgTi2O5", "space_group": "C2/c", "property": "Seebeck coefficient against doping and temperature", "of": {"carriers": "holes"}, "method": {"name": "Boltzmann equation at a constant relaxation time, on HSE06's bands with spin–orbit coupling, as our own script fitted them to its levels and r²SCAN's", "program": "The DFT code and BoltzTraP2 26.3.1", "known_error": "In our only tests with gaps over 1 eV in r²SCAN, on three oxides and TiCoSb, whose gaps reach 2.2 eV, it fell short of all 14 measured coefficients, typically by a third."}, "notes": ["BoltzTraP2 interpolated the bands from 367 k-points that symmetry leaves distinct, and misses further points near the edges by about 2 meV.", "Each mass is that of one parabolic band with as many holes and the same conductivity or Seebeck coefficient.", "The values without an axis are for grains of all orientations side by side. In so low a symmetry the axes are the conductivity's principal ones, which are found anew at each doping and temperature.", "While one sign of carrier conducts, the coefficient depends on how the relaxation time changes with energy, and not on its length. The second set of values has scattering in proportion to the density of states, which in doped crystals missed measurements by more, nearly always falling short, and sometimes had the wrong sign.", "Doping only moves the Fermi level in the static crystal's bands, which is crude at 10²¹ per cm³. Phonon drag and polarons are left out, and whether the crystal can be so doped or so heated isn't calculated.", "The remaining notes are on the crystal's structure and ground state.", "In a wide-gap oxide of Ti, V, Nb, Ta, Mo or W, the gap in r²SCAN is typically 0 to 15% below the measured edge of absorption, by our tests."], "caution": "Some of these results are doubtful; see the notes after them.", "structure": {"cell": {"a": 10.004, "b": 5.124, "c": 7, "beta": 110.33}, "sites": [["Mg", "4a", 0, 0, 0], ["Ti", "8f", 0.1343, 0.4843, 0.2216], ["O", "4e", 0, 0.2171, 0.25], ["O", "8f", 0.0864, 0.3518, 0.9458], ["O", "8f", 0.1942, 0.173, 0.6638]], "relaxed_in": "r²SCAN", "starting_structure": "a calculated one from the Open Quantum Materials Database"}, "values": {"net_doping_per_cm3": [1e+18, 1e+19, 1e+20, 1e+21], "seebeck_coefficient_microvolt_per_K": {"300 K": [683, 485, 290, 129], "600 K": [788, 589, 392, 204], "900 K": [832, 634, 436, 240]}, "seebeck_coefficient_with_scattering_by_density_of_states_microvolt_per_K": {"300 K": [617, 419, 223, 49], "600 K": [712, 514, 317, 130], "900 K": [774, 575, 377, 186]}, "seebeck_coefficient_by_axis_microvolt_per_K": {"best conducting": {"300 K": [683, 485, 290, 125], "600 K": [783, 585, 388, 199], "900 K": [828, 630, 432, 236]}, "second": {"300 K": [688, 490, 297, 147], "600 K": [804, 605, 408, 220], "900 K": [844, 645, 447, 251]}, "third": {"300 K": [679, 481, 286, 123], "600 K": [783, 585, 388, 200], "900 K": [830, 632, 434, 239]}}, "conductivity_over_relaxation_time_1e18_per_ohm_m_s": {"300 K": [0.012, 0.12, 1.2, 9.8], "600 K": [0.008, 0.08, 0.79, 7.1], "900 K": [0.0058, 0.058, 0.58, 5.4]}, "conductivity_over_relaxation_time_by_axis_1e18_per_ohm_m_s": {"best conducting": {"300 K": [0.024, 0.24, 2.3, 19], "600 K": [0.015, 0.15, 1.5, 14], "900 K": [0.011, 0.11, 1.1, 10]}, "second": {"300 K": [0.0069, 0.068, 0.67, 5.7], "600 K": [0.0051, 0.051, 0.5, 4.7], "900 K": [0.0039, 0.039, 0.39, 3.7]}, "third": {"300 K": [0.0057, 0.057, 0.56, 4.5], "600 K": [0.0037, 0.037, 0.36, 3.2], "900 K": [0.0026, 0.026, 0.26, 2.4]}}, "fermi_level_below_the_valence_band_top_eV": {"300 K": [-0.14, -0.08, -0.02, 0.06], "600 K": [-0.36, -0.24, -0.12, 0.01], "900 K": [-0.59, -0.42, -0.24, -0.05]}, "conductivity_mass_in_electron_masses": {"300 K": [2.3, 2.3, 2.4, 2.9], "600 K": [3.5, 3.5, 3.6, 4.0], "900 K": [4.8, 4.9, 4.9, 5.2]}, "seebeck_mass_in_electron_masses": {"300 K": [4.4, 4.4, 4.4, 5.0], "600 K": [4.9, 4.9, 4.9, 5.0], "900 K": [4.6, 4.6, 4.6, 4.5]}, "highest_power_factor_over_relaxation_time_1e10_W_per_m_K2_s": {"300 K": 16, "600 K": 30, "900 K": 31}, "doping_at_that_power_factor_per_cm3": {"300 K": 1e+21, "600 K": 1e+21, "900 K": 1e+21}, "seebeck_coefficient_at_that_power_factor_microvolt_per_K": {"300 K": 129, "600 K": 204, "900 K": 240}, "gap_of_these_bands_eV": 4.35}, "ground_state": {"method": "r²SCAN", "program": "dft", "energy_above_hull_meV_per_atom": 23, "magnetic_order": "none"}, "notes_on_the_results": {"notes": ["The bands are r²SCAN's, corrected by a fit to HSE06's own levels at 42 k-points. Near the edges the fit misses a point that is left out of it by about 3 meV, on average.", "The bands have a gap of 4.35 eV, against a gap of 3.17 eV in r²SCAN with spin–orbit coupling.", "Within 0.3 eV of their top, the valence bands have maxima at a point near k = (1.07, 0, −0.38) (2 valleys), at the zone-boundary point k = (1, 0, 0) (one valley, 0.12 eV lower), at a point near k = (1, 0, −0.08) (2 valleys, 0.17 eV lower) and at the zone-boundary point k = (0.5, 0.5, 0) (2 valleys, 0.28 eV lower). Here k is in the reciprocal axes of the conventional cell. Valleys with a barrier of under 15 meV between them count as one.", "The highest power factor is sought among the dopings of 10¹⁷ to 10²¹ per cm³ that give the coefficient the carriers' own sign, and leave the Fermi level within 0.5 eV of the gap. At 300, 600 and 900 K it is still rising at one of those limits.", "The remaining notes are on the crystal's structure and ground state.", "The crystal lies 23 meV per atom above another structure of this formula, one from the Materials Project in space group Cmcm."]}, "run_times": {"this_property": ["r²SCAN+SOC single point with band energies, 8 runs (16 atoms, 72 k-points): from 14 s (bands at 12 k-points) to 31 s (bands at 86 k-points) on 16 vCPUs (Intel Xeon), summing to 2.9 min.", "Gaussian-process model of a hybrid's correction to the bands, 3 runs: 3 to 4 s each on 4 vCPUs (Intel Xeon), summing to 11 s.", "HSE06+SOC single point with band energies, 2 runs (16 atoms, 30 k-points, light settings): 54 s (bands at 18 k-points) and 1.8 min (bands at 12 k-points) on 16 vCPUs.", "BoltzTraP2, band interpolation and Boltzmann transport (16 atoms, 17 bands, 367 irreducible k-points): 10 s on 4 vCPUs (Intel Xeon).", "BoltzTraP2, band interpolation and search for valleys (16 atoms, 17 bands, 367 irreducible k-points): 4 s on 4 vCPUs (Intel Xeon).", "Together these used 91 vCPU-minutes."]}}